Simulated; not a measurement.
{"film": "amorphous In₂O₃", "defect": "an added H₂ molecule", "series": "H₂ molecules in amorphous In₂O₃, from site to site", "method": "Plane-wave PAW DFT in our DFT code, at the one k-point (¼, ¼, ¼) and at the film's own fixed lattice. r²SCAN found the structures, with the middle of a smooth cutoff at 330 eV in the searches and then at 540 eV. HSE06, DD-PBE0 and HISS are single points at those structures, at 510 eV. DD-PBE0 has 1/ε∞ = 0.243 of exact exchange, by the film's calculated ε∞, and HISS is a double range-separated hybrid. An even number of electrons was relaxed without spin, and then tested for a lower magnetic state in r²SCAN, but in the hybrids only at saddles with a narrow gap. \"HSE06, relaxed\" is no single point, but has each structure converged again in HSE06. At each charge DFT relaxed starting structures about the site, and for a full shell that stayed there a learned potential proposed more. The lowest form at the site was taken, which needn't be the lowest in the cell. Where hops were searched, it then settled, step by step, into any lower minimum that it reaches with its electrons kept, either over less than 0.2 eV or, if that minimum is no hop away, by a way no higher than its lowest hop. Values are for the settled form unless they say otherwise. Only intact H₂ was searched, and a split pair may lie lower. Its turning is treated as a harmonic vibration, which is crude in a wide void. A formation energy has the Fermi level at the conduction edge, counts O from ½O₂ and H from ½H₂ at rest, and has Kumagai and Oba's correction for a charge's images. A level (q/q′) is the Fermi level at which those charges tie. Levels are counted from the same method's conduction edge in the perfect cell, with its atoms at rest, so a negative one is in the gap and a positive one in the band. That edge is at Γ, from a 2×2×2 mesh. Electrons that spread over more than a quarter of the atoms are the band's, and give no value. Atoms' shares and charges, lengths and harmonic wavenumbers are r²SCAN's. A free energy adds the ideal gas and three modes for each atom that comes or goes, and no other change in the film's vibrations or edges. To see whether the glass itself had relaxed, each full shell's form was undone, with any missing O put back in the best of up to 25 holes. A form one hop away wasn't, and may include such a gain. It's the end of one of the lowest few hops, and others may end lower. In, Ga and Zn count as bonded to O within 2.65, 2.35 and 2.5 Å, and to H within 2.45, 2.2 and 2.25. A bond to O is broken or made if it passes that by 0.15 Å on both sides. Coordinates are in Å from the O, the vacant site, the H or the middle of two H.", "film's_making": "The film is modelled by 7 cubic, periodic and stoichiometric cells of 180 atoms, with no surface and no hydrogen of their own. A learned potential cooled each from a melt, at 30 K/ps from 1,900 to 700 K, at no pressure. Most compositions were cooled more slowly, but those like this one then tend to crystallise. 5 more of this film's cells were dropped for beginning to crystallise. r²SCAN relaxed the cells to zero pressure, though a cube keeps a shear stress of about 1 GPa, and aged them: it put a vacancy (neutral, and +2) or a proton at each O, or a hydride beside each metal atom, relaxed, undid that and relaxed again, and kept any form that was over 0.04 eV lower with no O–O or metal–metal bond. A wider search can still find lower ones. A sputtered or ALD film isn't made so, and its structure may differ.", "known_errors": "At 34 sites r²SCAN's search was repeated with twice the effort and another seed. Of their 60 forms, 49 kept their energy within 0.05 eV. Seven came out lower, by up to 0.4 eV (about 30% of r²SCAN's gap), and four higher, by up to 0.75. Forms in five compositions were relaxed again in cells eight times as large, in r²SCAN at the lower cutoff and with no new search. Some bare vacancies then gave their electrons to the band, and fell by 0.4 to 1.5 eV (30% of r²SCAN's gap or more), so the small cell can hold forms that a film wouldn't. They were all three neutral ones whose filled level lay within 0.3 eV of the conduction edge, three of 13 from there to 0.7, and seven of nine at +1 within 0.6, but none of 13 deeper forms. With electrons kept at the defect, 39 levels moved by 0.05 eV (root mean square; 4% of that gap), and 81 formation energies by 0.06, but 20 others, in which more than five atoms move over 0.5 Å, by 0.18 (15%). At the same structures, 16 r²SCAN levels differed in VASP by 0.04 eV, and 40 formation energies by 0.07 (root mean squares; 3 and 5% of the gap). From each method's conduction edge, 29 levels lay on average 0.57 eV higher in r²SCAN than in the RPA with G₀W₀'s edge, and 0.40 higher in HSE06 (19 and 14% of G₀W₀'s gap). DD-PBE0's and HISS's differed from the RPA's by 2 and 5% of it (root mean squares), though their gaps are 17% wider.", "lab_check": "We found no measured energy of H₂ in such a film, so that is unchecked. In crystalline ZnO, r²SCAN's harmonic H–H stretch was 1.4% under the one that measured lines imply.", "cell": {"atoms": "In72 O108", "side_Å": 13.46, "film's_density_g/cm³": 6.77}, "site": "cell 3, site 151, an O that was chosen beside its cell's widest void", "cell's_gap_eV": {"r²SCAN": 0.95, "HSE06": 1.92, "DD-PBE0": 2.54, "HISS": 2.86, "HSE06, relaxed": 2.01}, "charges": [{"charge": "0", "starting_structures": "33", "hydrogen_is": "one H on metal and a hydroxyl", "hydrogen": [{"nearest_O_Å": 0.978, "next_O_Å": 2.55, "between_those_O_Å": 2.98, "nearest_O's_metals": "In at 2.16 Å (6 O), In at 2.19 Å (5 O), In at 2.63 Å (6 O)", "other_H_Å": 1.604, "Bader_charge_e": 0.58}, {"nearest_O_Å": 2.487, "its_metals": "In at 1.89 Å (5 O), In at 2.13 Å (4 O)", "other_H_Å": 1.604, "Bader_charge_e": -0.47}], "from_the_chosen_site_Å": 2.87, "film's_change": {"furthest_move": "O by 1.32 Å", "move_over_0.5_Å": "3 O and 1 In", "bonds_broken": "4 In–O", "bonds_made": "4 In–O"}, "atoms_within_3.5_Å_xyz": "H 0.66 0.43 0.14; H -0.66 -0.43 -0.14; O 1.21 1.09 0.62; In -2.39 0.00 0.46; O 1.20 -1.84 1.16; In -0.65 -2.49 0.41; O 1.54 -1.55 -1.74; O 0.86 1.93 -1.93; In -0.15 2.79 0.90; O -2.01 2.09 0.62; In 2.42 -0.09 1.95; In 1.19 0.14 -2.88; O -1.93 -1.04 2.29; O -1.05 -0.32 -3.04; O -2.59 -1.98 -0.37", "H's_wavenumbers_cm⁻¹": [3454, 1351, 1007, 872, 735, 664], "formation_energy_eV": {"r²SCAN": 0.1, "HSE06": -0.06, "DD-PBE0": -0.06, "HISS": -0.31, "HSE06, relaxed": -0.05}, "to_add_for_a_free_energy_eV": {"for its H, against 0.05 bar of H₂": {"100 °C": 0.73}}}], "notes": ["At charge 0, it settled outside the places or the bonding that were searched, and the values are for where it went.", "At charge 0, the film doesn't go back once the defect is undone, but in r²SCAN stays 0.55 eV over where it began."], "note_on_the_runs": "A run of rough relaxations has up to four, with the time of all and the steps of the longest.", "run_times": ["rough r²SCAN relaxations of a search, in our DFT code, 12 runs (180 to 182 atoms): 48 to 741 s each on 8 vCPUs (AMD EPYC, Intel Xeon).", "relaxations with a learned potential, and not DFT (182 atoms): 7 s on one shared H100.", "r²SCAN relaxation and single point, in our DFT code, 2 runs (180 to 182 atoms): 189 to 212 s each on 8 vCPUs (AMD EPYC).", "single points in HSE06, DD-PBE0, HISS, with the search for lower states, in our DFT code, 2 runs (180 to 182 atoms): 38 to 48 s each on one H200.", "HSE06 relaxation and single point, in our DFT code, 2 runs (180 to 182 atoms): 25 to 26 s each on one H200.", "r²SCAN force constants by finite differences, in our DFT code (182 atoms): 600 s on 8 vCPUs (AMD EPYC).", "the molecule H₂ in each method, in our DFT code (2 atoms): 69 s on one H200.", "r²SCAN relaxation and single point, in our DFT code (180 atoms): 14 s on one H200.", "single points in r²SCAN, HSE06, DD-PBE0, HISS, with the search for lower states, in our DFT code (180 atoms): 130 s on one H200.", "single points in HSE06, with the search for lower states, in our DFT code (180 atoms): 45 s on one H200."]}